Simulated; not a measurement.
{"formula": "Tl2Te3O7", "space_group": "P-1", "property": "Bader charges", "method": {"name": "r²SCAN, with Bader's analysis of the density", "program": "our DFT code", "known_error": "In our tests on over 100 crystals, our DFT code's and VASP's mean charges of an element differed by 0.01 e in the median, and by about 0.3 e at most, in perchlorates, where our DFT code's match a calculation with all the electrons."}, "notes": ["Sites are numbered by element in the order of the structure's list, and are given only where an element's atoms differ by 0.05 e or more.", "A Bader charge is not an oxidation state: in a salt it's usually smaller, and in an alloy it also counts how the atoms share the space.", "Our own script averages the atoms' charges, and gives any maximum of the density on a bond between two like atoms of a non-metal or metalloid to those atoms.", "The values leave out spin–orbit coupling.", "The remaining notes are on the crystal's structure and ground state.", "The gap in r²SCAN is typically 20 to 30% too narrow, by our tests."], "structure": {"cell": {"a": 6.881, "b": 7.507, "c": 10.036, "alpha": 92.34, "beta": 108.75, "gamma": 113.09}, "sites": [["Tl", "2i", 0.1132, 0.3522, 0.1719], ["Tl", "2i", 0.2964, 0.5448, 0.5661], ["Te", "2i", 0.1309, 0.8529, 0.232], ["Te", "2i", 0.264, 0.0134, 0.6638], ["Te", "2i", 0.4882, 0.7104, 0.9843], ["O", "2i", 0.0517, 0.9691, 0.3669], ["O", "2i", 0.1081, 0.7431, 0.6294], ["O", "2i", 0.1544, 0.647, 0.32], ["O", "2i", 0.2354, 0.6543, 0.032], ["O", "2i", 0.3242, 0.0334, 0.8673], ["O", "2i", 0.349, 0.4009, 0.8782], ["O", "2i", 0.4428, 0.0379, 0.3097]], "relaxed_in": "r²SCAN", "starting_structure": "a calculated one from the Materials Project"}, "values": {"mean_charges_e": {"Tl": 0.76, "Te": 2.34, "O": -1.22}, "charges_of_unlike_sites_e": {"Te1": 2.32, "Te2": 2.38, "Te3": 2.33, "O1": -1.24, "O2": -1.19, "O3": -1.2, "O4": -1.21, "O5": -1.24, "O6": -1.24, "O7": -1.24}, "mean_basin_volumes_Å3": {"Tl": 29.4, "Te": 19.0, "O": 15.1}}, "ground_state": {"method": "r²SCAN", "program": "our DFT code", "energy_above_hull_meV_per_atom": 0, "magnetic_order": "none"}, "run_times": {"this_property": ["Our DFT code, r²SCAN single point with Bader charges (24 atoms, 108 k-points): 27 s on 16 vCPUs (AMD EPYC)."]}}